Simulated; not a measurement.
{"film": "amorphous In–Ga oxide (In:Ga = 3:1)", "defect": "one H in an oxygen vacancy", "method": "Plane-wave PAW DFT in VASP 6.6.1, with the potentials In_d, Ga_d_GW, Zn, O and H, at 450 eV, in a periodic amorphous cell of about 72 metal atoms, made self-consistent at the one k-point (¼, ¼, ¼). Each run begins with a rough one in PBEsol, which in a charged cell gives a BRMIX warning, as it starts from neutral atoms. Every run is a single point at a structure that r²SCAN relaxed in our DFT code, in a cell that a learned potential had quenched. A defect's structure is a minimum from a search about one site. It needn't be the lowest there, nor its charge the stable one. The cell has one defect for about 100 O, and a uniform background cancels any charge. Its O are matched to the perfect film's by the least movement, which also names any vacant site, and a distance from the defect is from the nearest of that site and its H. r²SCAN and LAK are meta-GGAs, and HSE06 is a screened hybrid. A quadrupole coupling, as NMR sees it, is C_Q = eQV_zz/h, where V_zz is the largest principal value in size of the electric field gradient at the nucleus, with the atoms at rest and no spin. η is that tensor's asymmetry, from 0 to 1, and near 1 the sign of C_Q means little. Q is 2.85783 for ²H, −25.58 for ¹⁷O, 772 for ¹¹⁵In, 107 for ⁷¹Ga and 122 for ⁶⁷Zn, in mb (Pyykkö, Mol. Phys. 116, 1328, 2018), the last good to 8%. The cores are frozen, so their polarisation is left out. The atoms described are any H, any hydroxyl's O, the nearest metal to any H on metal and, where electrons are trapped, the nearby metal or pair of metals whose spheres gain most s electrons in r²SCAN. Beside an H, those must also match the metals that hold the electrons in our DFT code. If that leaves no O or no metal, the most changed one is added, which is that within 4 Å whose 1s level the defect moves most, up or down. In, Ga and Zn count as bonded to O within 2.65, 2.35 and 2.5 Å, and to H within 2.45, 2.2 and 2.25, and H to O within 1.3.", "film's_making": "The film is modelled by 8 cubic, periodic and stoichiometric cells of 180 atoms, with no surface and no hydrogen of their own. A learned potential cooled each from a melt, at 10 K/ps from 1,900 to 700 K, at no pressure. r²SCAN relaxed the cells to zero pressure, though a cube keeps a shear stress of about 1 GPa, and aged them: it put a vacancy (neutral, and +2) or a proton at each O, or a hydride beside each metal atom, relaxed, undid that and relaxed again, and kept any form that was over 0.04 eV lower with no O–O or metal–metal bond. A wider search can still find lower ones. A sputtered or ALD film isn't made so, and its structure may differ.", "known_errors": "Against PySCF's r²SCAN with all electrons in 11 small molecules, the gradients at In, Ga and Zn were on average 10 to 12% too small with the usual potentials, and 2 to 4% with semicore ones, which free the next s and p shells. With either they were about 4% too small at O, and 3% too large at H. In four cells of amorphous InGaZnO₄, semicore potentials raised In's by 10%, Ga's by 9% and Zn's by 4%. No value here is corrected for that. In five defects' cells with the usual potentials, a cutoff of 600 eV or four k-points moved an element's in r²SCAN by under 1% on average. No larger cell was tried, and no second code has repeated a film.", "lab_check": "Against seven measured couplings of Zn, Ga and O in crystalline oxides and hydroxides, r²SCAN's median miss was 20%, which misses our bar of 15%, LAK's 20% and HSE06's 18%. r²SCAN's were 20 to 26% too small at three Ga, 43% at the one Zn, and up to 17% too large at three O. With semicore potentials, which we tried afterwards, its median miss was 18%. We found none at In or H, or in a film.", "series": "Quadrupole couplings: single H atoms in oxygen vacancies in amorphous In–Ga oxide (In:Ga = 3:1)", "cell": {"name": "cell 7, site 156", "atoms_with_no_defect": "In54 Ga18 O108", "side_Å": 13.26, "film's_density_g/cm³": 6.51}, "charge": "−1", "hydrogen_is": "H on metal", "metals_about_the_vacant_site_in_the_perfect_film": "In4", "atoms_within_4_Å_of_the_defect_or_described_below,_by_their_numbers_in_this_cell,_xyz_in_Å": "the vacant site: 0.83 -1.40 2.78; H 179: 0.00 0.00 0.00; In 49: 1.43 -2.05 1.27; In 9: 1.98 -0.17 3.36; In 14: 1.37 1.26 0.05; In 20: -0.14 -0.89 -1.66; O 165: -0.67 -1.58 1.46; O 153: 0.03 -0.09 4.61; In 50: -1.42 -0.66 3.15; O 160: -0.51 2.48 -0.51; O 86: 1.45 0.50 -2.10; O 110: 1.62 -2.02 -0.85; O 154: -1.25 1.19 2.12; O 126: -2.15 -1.63 -1.37; O 116: 3.11 0.01 0.32; O 178: 2.62 -1.04 5.35; O 114: 1.68 1.70 2.18; O 133: 0.55 -3.85 0.64; O 85: -0.82 -4.12 3.56; O 138: -2.80 1.33 -1.17; In 21: -2.68 1.91 0.78; O 132: -0.96 0.55 -3.25; In 19: -2.47 -2.27 0.72; Ga 56: -1.44 2.24 -2.21; In 4: 3.14 -0.66 -1.69; O 81: 3.61 -3.02 1.05; O 128: 1.77 -4.37 4.79; O 125: 4.33 -0.19 3.17; In 28: 0.78 -0.77 6.49; In 7: -0.07 2.87 2.46; O 177: 2.37 2.96 -0.58; O 131: -0.04 -2.67 -2.83; O 163: -3.04 -2.06 2.73; In 8: 3.19 -3.03 5.47; In 3: -0.07 -5.18 1.99", "about_this_form": ["A wider search in r²SCAN has since found a lower form at this site and charge.", "Its H is bonded as at charge +1, and metals nearby trap the two further electrons. Except in Ga-rich films with no In, such forms nearly always lie over their site's form at +1 in HSE06, even with the Fermi level at the conduction edge."], "nuclei": [{"nucleus": "²H of atom 179", "is": "an H on metal", "neighbours_(and_how_many_O_each_metal_has)": "In at 1.86 Å (5 O), In at 1.89 Å (5 O); nearest O at 2.26 and 2.58 Å", "C_Q_MHz": {"r²SCAN": 0.048, "LAK": 0.05, "HSE06": 0.05}, "η": {"r²SCAN": 0.41, "LAK": 0.41, "HSE06": 0.4}}, {"nucleus": "¹⁷O of atom 133", "is": "the most changed O within 4 Å", "neighbours_(and_how_many_O_each_metal_has)": "In at 1.99 Å (4 O), In at 2.08 Å (6 O), In at 2.11 Å (4 O)", "from_the_defect_Å": 3.26, "in_the_perfect_film": "In at 2.05 Å (4 O), In at 2.14 Å (6 O), In at 2.22 Å (6 O), In at 2.51 Å (6 O)", "moved_from_there_Å": 0.65, "in_the_perfect_film_in_r²SCAN": {"C_Q_MHz": -1.64, "η": 0.83}, "C_Q_MHz": {"r²SCAN": 4.71, "LAK": 4.36, "HSE06": 5.0}, "η": {"r²SCAN": 0.38, "LAK": 0.36, "HSE06": 0.38}}, {"nucleus": "¹¹⁵In of atom 14", "is": "the nearest metal to an H on metal", "neighbours": "O at 2.07, 2.15, 2.19, 2.29 and 2.32 Å; H at 1.86 Å; nearest metal In at 3.13 Å", "from_the_defect_Å": 1.86, "in_the_perfect_film": "O at 2.18, 2.19, 2.20, 2.23, 2.25, 2.35 and 2.58 Å; nearest metal In at 3.08 Å", "moved_from_there_Å": 0.51, "in_the_perfect_film_in_r²SCAN": {"C_Q_MHz": 122, "η": 0.29}, "C_Q_MHz": {"r²SCAN": -208, "LAK": -210, "HSE06": -215}, "η": {"r²SCAN": 0.48, "LAK": 0.48, "HSE06": 0.51}}, {"nucleus": "¹¹⁵In of atom 9", "is": "a metal with a share of the trapped electrons", "neighbours": "O at 2.23, 2.27, 2.32, 2.35 and 2.39 Å; nearest metal In at 2.86 Å", "from_the_defect_Å": 1.78, "in_the_perfect_film": "O at 2.05, 2.13, 2.17, 2.22, 2.30 and 2.31 Å; nearest metal Ga at 2.93 Å", "moved_from_there_Å": 0.33, "s_electrons_gained_in_r²SCAN": 0.11, "in_the_perfect_film_in_r²SCAN": {"C_Q_MHz": 262, "η": 0.44}, "C_Q_MHz": {"r²SCAN": -154, "LAK": -172, "HSE06": -166}, "η": {"r²SCAN": 0.77, "LAK": 0.68, "HSE06": 0.74}}, {"nucleus": "¹¹⁵In of atom 49", "is": "a metal with a share of the trapped electrons", "neighbours": "O at 2.11, 2.13, 2.16 and 2.40 Å; nearest metal In at 2.86 Å", "from_the_defect_Å": 1.75, "in_the_perfect_film": "O at 2.08, 2.13, 2.14, 2.21, 2.22 and 2.25 Å; nearest metal In at 3.22 Å", "moved_from_there_Å": 0.37, "s_electrons_gained_in_r²SCAN": 0.11, "in_the_perfect_film_in_r²SCAN": {"C_Q_MHz": 142, "η": 0.35}, "C_Q_MHz": {"r²SCAN": -330, "LAK": -345, "HSE06": -348}, "η": {"r²SCAN": 0.68, "LAK": 0.64, "HSE06": 0.68}}], "other_atoms_within_4_Å": {"columns": "the atom (and its neighbours), its distance from the defect in Å, C_Q in MHz in the perfect film in r²SCAN, the same here in r²SCAN, LAK and HSE06, and η here in r²SCAN", "rows": ["In 20 (5 O and 1 H, was 5 O) 1.89 180 -191 -192 -201 0.88", "O 165 (In3, was In4) 2.00 2.49 5.85 5.46 6.09 0.34", "O 153 (In4) 2.39 -1.90 -2.62 -2.39 -2.79 0.70", "In 50 (5 O) 2.40 186 235 232 248 0.93", "O 160 (In3Ga) 2.58 -3.21 -3.57 -3.51 -3.64 0.47", "O 86 (In4) 2.60 1.96 -1.66 -1.49 -1.80 0.40", "O 110 (In4) 2.72 2.60 0.76 0.74 0.76 0.83", "O 154 (In3, was In4) 2.73 3.48 4.97 4.60 5.24 0.22", "O 126 (In4) 3.02 1.16 -1.43 -1.35 -1.47 0.81", "O 116 (In3, was In4) 3.12 3.58 -4.30 -4.01 -4.57 0.95", "O 178 (In3Ga) 3.16 2.23 2.21 2.12 2.39 0.46", "O 114 (In4) 3.23 2.75 -2.21 -2.11 -2.35 0.95", "O 85 (In2Ga) 3.28 5.47 4.94 4.57 5.18 0.20", "O 138 (In2Ga) 3.31 5.16 5.40 5.01 5.66 0.12", "In 21 (6 O) 3.38 -206 -254 -251 -268 0.28", "O 132 (In2Ga2) 3.43 -2.32 -2.58 -2.49 -2.63 0.19", "In 19 (5 O, was 6 O) 3.43 -345 305 302 324 0.83", "Ga 56 (5 O) 3.46 21.3 20.2 20.4 20.7 0.31", "In 4 (6 O, was 5 O) 3.62 355 121 118 126 0.56", "O 81 (In4, was In3) 3.65 4.60 -3.70 -3.54 -3.97 0.77", "O 128 (In2Ga, was In3Ga) 3.71 -4.21 -4.44 -4.12 -4.67 0.10", "O 125 (In3Ga) 3.73 4.10 3.81 3.56 4.02 0.53", "In 28 (5 O) 3.77 -238 206 203 217 0.89", "In 7 (6 O) 3.78 135 173 171 181 0.60", "O 177 (In3) 3.84 4.80 4.53 4.12 4.82 0.53", "O 131 (In4) 3.89 2.42 2.17 2.04 2.25 0.90", "O 163 (In3) 3.92 6.30 3.01 2.78 3.20 0.12", "In 8 (4 O) 3.94 -242 -182 -179 -193 0.66", "In 3 (4 O) 3.96 164 251 248 263 0.77"]}, "run_times": ["r²SCAN ground state, with core levels and field gradients, in VASP, 2 runs (180 atoms): 589 to 654 s each on 16 vCPUs (AMD EPYC, Intel Xeon).", "LAK ground state, with core levels and field gradients, in VASP (180 atoms): 1,062 s on 16 vCPUs (Intel Xeon).", "HSE06 ground state, with core levels and field gradients, in VASP (180 atoms): 2,781 s on 16 vCPUs (Intel Xeon)."]}